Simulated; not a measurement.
{"molecule": "SF4Cl", "what": "The cross section and rate for the ionisation of chlorotetrafluorosulfur by electrons, with its polarisability, in the gas", "formula": "ClF4S", "about": "Each species is calculated as one molecule in vacuum, in its lowest form found. Molecules are chosen to fill series, and some have never been made.", "series": ["The ions of MF4Cl, in the gas", "The ions of SF4X, in the gas", "The ions of SFₙCl, in the gas"], "method": {"structure": "The lowest form found of the neutral, a doublet, from starts that the learned potential OrbMol-v2 proposed. It was relaxed in ωB97X-D3(BJ), in PySCF.", "cross_section": "The binary-encounter-Bethe (BEB) model of Kim and Rudd (Phys. Rev. A 50, 3954), a formula with no fitted constant, on the binding and kinetic energies of Hartree–Fock orbitals from PySCF 2.15.1. Those are in def2-TZVP. The level with the largest share (92%) of the orbital that ωB97X-D3(BJ)'s ion lacks is moved to ωB97M-V's vertical ionisation energy, as is any that lies above that, and the others keep Hartree–Fock's energies, which are often too deep. The rates depend strongly on those levels, so they're rougher than the peak. It's the total over all the ions that a collision gives, but leaves out excitation followed by autoionisation. Orbitals of like energies are listed together. Atoms beyond Ne have that basis uncontracted, and SBKJC core potentials, after Huo and Kim (Chem. Phys. Lett. 319, 576). Ionisation from those cores is left out.", "on_G₀W₀'s_levels": "The same sum, on ωB97X-D3(BJ)'s orbitals in that basis, with their binding energies from PySCF's G₀W₀ (density-fitted, by analytic continuation), and with no level moved. Each estimates a band of the photoelectron spectrum, without spin–orbit coupling, though beyond about 20 eV a real band often breaks up into satellites. Levels that DFT puts deeper than 40 eV only keep DFT's energies, and are marked so. A level's make-up is Löwdin's, in the free atoms' orbitals. Each spin has levels of its own, which only roughly stand for the ion's multiplets.", "dipole_and_polarisability": "ωB97M-V without its VV10 term, in PySCF, with all electrons in x2c-TZVPPall and diffuse functions. The polarisability is the electronic part alone, from the dipole in small static fields."}, "checks_against_measurements": ["On 13 measured peak cross sections of main-group molecules (etchants, CO2 and halides of Si, Ga, Ge and Sn), BEB on Hartree–Fock's levels is off by a mean of 1.54 Å² (20.6%), and it misses the limits that were set beforehand (20% in values, 50% in their differences, and 85% of those with the right sign). Its mean signed error is -9.8%, and its largest is 3.71 Å². Its differences between related molecules are 38% off, and 10 of the 11 that are clearly not zero have the right sign. On those 13, BEB on G₀W₀'s levels is off by 22.7%, and misses the limits too. On 7 more (alcohols, oxides of nitrogen and C2H2), which are too few to judge, the two are off by 12.5% and 20.6%, or 16.1% and 19.5% with a rough value for SiMe4.", "The rates, and the cross sections away from the peak, aren't checked.", "On 240 measured photoelectron bands up to 20 eV, of 50 small closed-shell molecules with no metal (matched in order), G₀W₀ is off by a mean of 0.24 eV (1.6%) and at most 1.0 eV, which passes the limit of 3% that was set beforehand. On 58 measured first bands of closed shells, many with heavy atoms, G₀W₀ is off by a mean of 0.15 eV (1.3%) and at most 0.5 eV, which passes the limit of 3% that was set beforehand. Radicals' aren't checked.", "On 16 measured polarisabilities (of hydrides, halides, three metallocenes and OsO4), ωB97M-V is off by a mean of 0.31 Å³ (3.6%), which passes the limit of 6% that was set beforehand, as do its trends. It had no case like this one, so this counts as unchecked."], "vertical_ionisation_energy_eV": {"ωB97M-V": 10.85, "PBE0-D3(BJ)": 10.99, "r²SCAN-D4": 10.87, "B2GP-PLYP-D3(BJ)": 10.94, "CCSD(T)": 10.83}, "Hartree–Fock_orbitals_[binding_eV,kinetic_eV,electrons]": [[12.5, 47.5, 1, "moved to the ionisation energy"], [13.5, 26.8, 3], [13.9, 28.2, 1], [15.2, 52.5, 1], [17.1, 59.0, 1], [18.4, 91.3, 4], [18.8, 90.5, 2], [19.2, 87.4, 3], [19.5, 89.7, 1], [20.4, 78.9, 2], [20.9, 80.4, 2], [21.4, 79.1, 2], [22.6, 66.0, 1], [23.4, 67.1, 3], [23.9, 69.3, 2], [27.9, 51.2, 1], [28.9, 50.4, 1], [30.9, 27.8, 1], [32.0, 24.5, 1], [44.6, 104.4, 3], [45.7, 102.2, 3], [48.3, 84.4, 2], [717.6, 1013.4, 8]], "BEB_cross_section_Å²": {"12 eV": 0.0489, "15 eV": 0.375, "20 eV": 1.42, "30 eV": 4.02, "50 eV": 7.07, "70 eV": 8.3, "100 eV": 8.8, "200 eV": 7.88, "500 eV": 5.11, "1000 eV": 3.23}, "its_peak": {"eV": 106, "Å²": 8.81}, "BEB_rate_coefficient_for_Maxwellian_electrons_m³_per_s": {"kT = 2 eV": {"value": 5.5e-17, "with_the_methods'_highest_and_lowest_ionisation_energies": [5.3e-17, 5.5e-17]}, "kT = 3 eV": {"value": 6.2e-16, "with_the_methods'_highest_and_lowest_ionisation_energies": [6.1e-16, 6.2e-16]}, "kT = 5 eV": {"value": 5.6e-15, "with_the_methods'_highest_and_lowest_ionisation_energies": [5.5e-15, 5.6e-15]}, "kT = 10 eV": {"value": 3.9e-14, "with_the_methods'_highest_and_lowest_ionisation_energies": [3.9e-14, 3.9e-14]}}, "on_G₀W₀'s_levels": {"G₀W₀_levels_[binding_eV,kinetic_eV,electrons,make-up]": [[11.0, 53.6, 1, "35% Cl 3p, 26% F 2p"], [12.5, 29.7, 3, "93% Cl 3p"], [12.9, 29.5, 1, "91% Cl 3p"], [14.3, 61.4, 1, "51% F 2p, 36% Cl 3p"], [15.1, 69.3, 1, "63% F 2p, 29% Cl 3p"], [15.8, 93.6, 3, "97% F 2p"], [16.1, 92.8, 2, "99% F 2p"], [16.5, 87.9, 2, "95% F 2p"], [17.0, 84.4, 3, "91% F 2p"], [18.1, 80.1, 4, "95% F 2p"], [18.6, 78.0, 2, "98% F 2p"], [20.5, 58.4, 2, "58% F 2p"], [21.2, 71.0, 4, "70% F 2p"], [25.0, 53.4, 2, "34% F 2p, 28% Cl 3s"], [27.0, 28.2, 2, "57% Cl 3s"], [38.1, 104.8, 3, "89% F 2s"], [39.1, 102.1, 3, "85% F 2s"], [40.8, 79.2, 2, "67% F 2s, 20% S 3s", "DFT's"], [675.6, 1012.8, 8, "100% F 1s", "DFT's"]], "BEB_cross_section_Å²": {"12 eV": 0.0358, "15 eV": 0.549, "20 eV": 2.08, "30 eV": 5.31, "50 eV": 8.73, "70 eV": 10.0, "100 eV": 10.5, "200 eV": 9.22, "500 eV": 5.91, "1000 eV": 3.71}, "its_peak": {"eV": 100, "Å²": 10.5}, "BEB_rate_coefficient_for_Maxwellian_electrons_m³_per_s": {"kT = 2 eV": 7.7e-17, "kT = 3 eV": 8.8e-16, "kT = 5 eV": 7.7e-15, "kT = 10 eV": 5.2e-14}, "agreement": "Its first level, at 11.04 eV, is 2% above ωB97M-V's vertical ionisation energy. Its peak is 19% above that on Hartree–Fock's levels, and its rate at kT = 3 eV is 42% above theirs."}, "in_ωB97M-V": {"dipole_moment_D": 0.23, "mean_polarisability_Å³": 7.11}, "atoms_in_ωB97X-D3(BJ)_Å": "S 0.000 0.000 0.000; F 0.626 -1.084 -1.025; F 1.212 0.974 -0.342; F -0.584 1.134 0.995; F 0.724 -0.684 1.184; Cl -1.799 -1.172 0.210", "run_times": ["ωB97X-D3(BJ) relaxations of a neutral species, with its vibrations, and its single points in four functionals and with spin–orbit coupling, and its ions at that structure, its Hartree–Fock orbitals and its dipole in small fields, in PySCF (6 atoms): 548 s on 4 vCPUs (AMD EPYC).", "ωB97X-D3(BJ) single points of a neutral and its cation, with the neutral's Hartree–Fock orbitals and G0W0 levels, in PySCF (6 atoms): 102 s on 4 vCPUs (AMD EPYC)."]}